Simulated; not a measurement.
{"formula": "C6H4AgN3O3", "space_group": "P-1", "property": "effective masses", "method": {"name": "r²SCAN+rVV10 without spin–orbit coupling or phonons, as the bare bands' conductivity masses, averaged over each edge's carriers at 300 K", "program": "The DFT code and BoltzTraP2 26.3.1"}, "notes": ["A carrier's mass is the harmonic mean over directions.", "The distance to the next band is the least at one k-point, among the states within 0.1 eV of the edge.", "Values are capped at 50 mₑ. A heavier mass is only rough, and the interpolation's noise can make it far too light.", "Coordinates of k are in the reciprocal axes of the conventional cell.", "The remaining notes are on the crystal's structure and ground state.", "r²SCAN+rVV10 puts Cu's and Ag's filled d levels too high, so such a compound's gap is typically 0.6 to 1.1 eV too narrow, and can close."], "caution": "Some of these results are doubtful; see the notes after them.", "structure": {"cell": {"a": 4.945, "b": 6.218, "c": 10.696, "alpha": 85.33, "beta": 87.12, "gamma": 85.49}, "sites": [["Ag", "2i", 0.1689, 0.1727, 0.0357], ["C", "2i", 0.1413, 0.7695, 0.7005], ["C", "2i", 0.2721, 0.676, 0.142], ["C", "2i", 0.3102, 0.8228, 0.7915], ["C", "2i", 0.394, 0.4501, 0.684], ["C", "2i", 0.4595, 0.2575, 0.6096], ["C", "2i", 0.4562, 0.5093, 0.2134], ["O", "2i", 0.0483, 0.6193, 0.112], ["O", "2i", 0.3173, 0.8478, 0.3834], ["O", "2i", 0.3733, 0.853, 0.1108], ["N", "2i", 0.1905, 0.5877, 0.644], ["N", "2i", 0.2664, 0.2147, 0.535], ["N", "2i", 0.4911, 0.3167, 0.1653], ["H", "2i", 0.0295, 0.1203, 0.3276], ["H", "2i", 0.0856, 0.3031, 0.5356], ["H", "2i", 0.293, 0.9817, 0.8273], ["H", "2i", 0.2924, 0.0837, 0.4824]], "relaxed_in": "r²SCAN+rVV10", "starting_structure": "a measured one from the Crystallography Open Database"}, "values": {"electron_mass_mₑ": 3.4, "electron_masses_by_direction_mₑ": {"at 18° from the normal to the bc plane": 2.1, "at 20° from b": 3.3, "at 8° from the normal to the ab plane": 9.3}, "electron_density_of_states_mass_mₑ": 4.3, "effective_density_of_conduction_states_at_300_K_per_cm3": 2.2e+20, "conduction_bottom_at": "near k = (0.02, −0.06, 0.39)", "distance_to_the_next_conduction_band_eV": 0.03, "hole_mass_mₑ": 6.9, "hole_masses_by_direction_mₑ": {"at 9° from the normal to the ac plane": 3.2, "at 9° from a": 9.2, "at 5° from the normal to the ab plane": "over 50"}, "hole_density_of_states_mass_mₑ": 7.9, "effective_density_of_valence_states_at_300_K_per_cm3": 5.5e+20, "valence_top_at": "near k = (0.29, 0.08, 0.3)", "distance_to_the_next_valence_band_eV": 0.16}, "ground_state": {"method": "r²SCAN+rVV10", "program": "dft", "energy_above_hull_meV_per_atom": 225, "magnetic_order": "none"}, "notes_on_the_results": {"notes": ["Holes, whose edge lies at a point near k = (0.29, 0.08, 0.3): 3.20 mₑ at 9° from the normal to the ac plane, 9.25 at 9° from a and 82 at 5° from the normal to the ab plane, with a harmonic mean of 6.94. Their density-of-states mass, with all bands and valleys, is 7.87 mₑ. At the edge's own wavevector, the next band lies 0.33 eV lower. Among the states within 0.1 eV of the edge, that vertical distance falls to about 0.16 eV.", "The remaining notes are on the crystal's structure and ground state.", "Its volume ends 5% smaller than in the measured structure from which it began. The calculation leaves out thermal and zero-point expansion."], "on_the_method": {"known_error": "We have no test on bands as narrow as its electrons' and holes', whose masses depend strongly on the functional, and whose real carriers often hop as small polarons."}}, "run_times": {"this_property": ["r²SCAN+rVV10 single point with band energies, 6 runs (34 atoms, 32 k-points): from 10 s (bands at 2 k-points) to 43 s (bands at 278 k-points) on 16 vCPUs (AMD EPYC), summing to 2.3 min.", "BoltzTraP2, band interpolation and Boltzmann transport (34 atoms, 5 bands, 418 irreducible k-points): 9 s on 4 vCPUs (AMD EPYC).", "Together these used 38 vCPU-minutes."]}}